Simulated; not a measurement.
{"series": "Core levels of the products of the adsorption of Hf(OMe)4 on amorphous SiO₂", "what_changes": "how the surface is ended", "about": "These values are gathered from the members' own records, and the series may have further members that aren't given here. A pair of members is compared in the methods that have both. The methods disagree on it if two put it in opposite orders, each by more than any stated margin, and it's otherwise too close to tell if one is within that margin. Signs are counted likewise. A percentage is null where the mean size is within the margin. Agreement between methods doesn't show that they're right.", "quantities": [{"quantity": "Hf 4f7/2 binding energy from the clean face's vacuum level, in eV", "methods_and_checks": ["Plane-wave PAW DFT in VASP 6.6.1, as the difference of total energies with and without a core hole, corrected on a surface for the hole's periodic images. Each functional takes the same structure, which r²SCAN+rVV10 in our DFT code relaxed, mostly from a learned potential's proposal. Each element's binding energies are tied to one measured line, so the functionals' agreement on their size shows little, and it's their changes between members that test them. The runs have a frozen core, and on our test molecules r²SCAN's 2p shifts of Al, Si, P and S were on average 6 to 7% larger than all-electron PySCF's, by up to 0.6 eV, and some metals' were off by as large a share or more. A small shift whose initial- and final-state parts nearly cancel can be off by a larger one. A member with unlike atoms of an element gives the sort that its note names. Unless the quantity names an element, that atom can be of another element from one member to the next, as the one that binds comes first. Outside metals each face has its own zero, its vacuum level, so a change of binding energy between faces includes that of their potentials, and spectra wouldn't show it as it stands. Members can differ in their site and coverage, and their own records have the known errors."], "members": [{"member": "amorphous SiO₂ with 4.1 F per nm²", "note": "4f7/2 of Hf in C4H12HfO4, bonded to 4 O, and to O of the surface; its sort is unchecked against measurements", "r²SCAN": 21.99, "HSE06": 22.02, "PBEsol": 21.64}, {"member": "amorphous SiO₂ with 2.1 OSiMe₃ and 2.1 OH per nm²", "note": "4f7/2 of Hf in C4H13HfO4, bonded to 4 O, and to 2 O of the surface; its sort is unchecked against measurements", "r²SCAN": 20.79, "HSE06": 20.8, "PBEsol": 20.42}, {"member": "dried amorphous SiO₂, with strained, exposed Si and 1.4 free OH per nm²", "note": "4f7/2 of Hf in C3H9HfO3, bonded to 3 O, and to 3 O of the surface; its sort is unchecked against measurements", "r²SCAN": 21.81, "HSE06": 21.84, "PBEsol": 21.45}], "agreement": {"margin": 0.1, "all methods": {"on_each_member's_sign": {"agree": 3, "disagree": 0}, "on_each_pair's_order": {"agree": 3, "disagree": 0}}, "HSE06 against r²SCAN": {"on_each_member's_sign": {"agree": 3, "disagree": 0}, "on_each_pair's_order": {"agree": 3, "disagree": 0}, "mean_difference": 0.0233, "mean_absolute_difference_as_percent_of_the_mean_size": 0.1, "mean_absolute_difference_in_changes_between_members_as_percent_of_their_mean_size": 1.7}, "PBEsol against r²SCAN": {"on_each_member's_sign": {"agree": 3, "disagree": 0}, "on_each_pair's_order": {"agree": 3, "disagree": 0}, "mean_difference": -0.36, "mean_absolute_difference_as_percent_of_the_mean_size": 1.7, "mean_absolute_difference_in_changes_between_members_as_percent_of_their_mean_size": 1.7}}}, {"quantity": "shift from free Hf(OMe)4's Hf bonded to 4 O, in eV", "methods_and_checks": ["Plane-wave PAW DFT in VASP 6.6.1, as the difference of total energies with and without a core hole, corrected on a surface for the hole's periodic images. Each functional takes the same structure, which r²SCAN+rVV10 in our DFT code relaxed, mostly from a learned potential's proposal. Each element's binding energies are tied to one measured line, so the functionals' agreement on their size shows little, and it's their changes between members that test them. The runs have a frozen core, and on our test molecules r²SCAN's 2p shifts of Al, Si, P and S were on average 6 to 7% larger than all-electron PySCF's, by up to 0.6 eV, and some metals' were off by as large a share or more. A small shift whose initial- and final-state parts nearly cancel can be off by a larger one. A member with unlike atoms of an element gives the sort that its note names. Unless the quantity names an element, that atom can be of another element from one member to the next, as the one that binds comes first. Outside metals each face has its own zero, its vacuum level, so a change of binding energy between faces includes that of their potentials, and spectra wouldn't show it as it stands. Members can differ in their site and coverage, and their own records have the known errors."], "members": [{"member": "amorphous SiO₂ with 4.1 F per nm²", "note": "4f7/2 of Hf in C4H12HfO4, bonded to 4 O, and to O of the surface; counted from free Hf(OMe)4's Hf bonded to 4 O; its sort is unchecked against measurements", "r²SCAN": 0.46, "HSE06": 0.47, "PBEsol": 0.44}, {"member": "amorphous SiO₂ with 2.1 OSiMe₃ and 2.1 OH per nm²", "note": "4f7/2 of Hf in C4H13HfO4, bonded to 4 O, and to 2 O of the surface; counted from free Hf(OMe)4's Hf bonded to 4 O; its sort is unchecked against measurements", "r²SCAN": -0.74, "HSE06": -0.75, "PBEsol": -0.78}, {"member": "dried amorphous SiO₂, with strained, exposed Si and 1.4 free OH per nm²", "note": "4f7/2 of Hf in C3H9HfO3, bonded to 3 O, and to 3 O of the surface; counted from free Hf(OMe)4's Hf bonded to 4 O; its sort is unchecked against measurements", "r²SCAN": 0.29, "HSE06": 0.29, "PBEsol": 0.25}], "agreement": {"margin": 0.1, "all methods": {"on_each_member's_sign": {"agree": 3, "disagree": 0}, "on_each_pair's_order": {"agree": 3, "disagree": 0}}, "HSE06 against r²SCAN": {"on_each_member's_sign": {"agree": 3, "disagree": 0}, "on_each_pair's_order": {"agree": 3, "disagree": 0}, "mean_difference": 0.0, "mean_absolute_difference_as_percent_of_the_mean_size": 1.3, "mean_absolute_difference_in_changes_between_members_as_percent_of_their_mean_size": 1.7}, "PBEsol against r²SCAN": {"on_each_member's_sign": {"agree": 3, "disagree": 0}, "on_each_pair's_order": {"agree": 3, "disagree": 0}, "mean_difference": -0.0333, "mean_absolute_difference_as_percent_of_the_mean_size": 6.7, "mean_absolute_difference_in_changes_between_members_as_percent_of_their_mean_size": 1.7}}}, {"quantity": "O 1s binding energy from the clean face's vacuum level, in eV", "methods_and_checks": ["Plane-wave PAW DFT in VASP 6.6.1, as the difference of total energies with and without a core hole, corrected on a surface for the hole's periodic images. Each functional takes the same structure, which r²SCAN+rVV10 in our DFT code relaxed, mostly from a learned potential's proposal. Each element's binding energies are tied to one measured line, so the functionals' agreement on their size shows little, and it's their changes between members that test them. The runs have a frozen core, and on our test molecules r²SCAN's 2p shifts of Al, Si, P and S were on average 6 to 7% larger than all-electron PySCF's, by up to 0.6 eV, and some metals' were off by as large a share or more. A small shift whose initial- and final-state parts nearly cancel can be off by a larger one. A member with unlike atoms of an element gives the sort that its note names. Unless the quantity names an element, that atom can be of another element from one member to the next, as the one that binds comes first. Outside metals each face has its own zero, its vacuum level, so a change of binding energy between faces includes that of their potentials, and spectra wouldn't show it as it stands. Members can differ in their site and coverage, and their own records have the known errors."], "members": [{"member": "amorphous SiO₂ with 4.1 F per nm²", "note": "1s of O in C4H12HfO4, bonded to C and Hf, and to Si of the surface; its sort is unchecked against measurements", "r²SCAN": 538.87, "HSE06": 538.88, "PBEsol": 538.87}, {"member": "amorphous SiO₂ with 2.1 OSiMe₃ and 2.1 OH per nm²", "note": "1s of O in C4H13HfO4, bonded to H, C and Hf; its sort is unchecked against measurements", "r²SCAN": 538.46, "HSE06": 538.46, "PBEsol": 538.41}, {"member": "dried amorphous SiO₂, with strained, exposed Si and 1.4 free OH per nm²", "note": "1s of O in CH3O, bonded to C, and to Si of the surface; its sort is unchecked against measurements", "r²SCAN": 537.99, "HSE06": 537.99, "PBEsol": 538.09}], "agreement": {"margin": 0.1, "all methods": {"on_each_member's_sign": {"agree": 3, "disagree": 0}, "on_each_pair's_order": {"agree": 3, "disagree": 0}}, "HSE06 against r²SCAN": {"on_each_member's_sign": {"agree": 3, "disagree": 0}, "on_each_pair's_order": {"agree": 3, "disagree": 0}, "mean_difference": 0.00333, "mean_absolute_difference_as_percent_of_the_mean_size": 0.0, "mean_absolute_difference_in_changes_between_members_as_percent_of_their_mean_size": 1.1}, "PBEsol against r²SCAN": {"on_each_member's_sign": {"agree": 3, "disagree": 0}, "on_each_pair's_order": {"agree": 3, "disagree": 0}, "mean_difference": 0.0167, "mean_absolute_difference_as_percent_of_the_mean_size": 0.0, "mean_absolute_difference_in_changes_between_members_as_percent_of_their_mean_size": 17.0}}}, {"quantity": "shift from free Hf(OMe)4's O bonded to C and Hf, in eV", "methods_and_checks": ["Plane-wave PAW DFT in VASP 6.6.1, as the difference of total energies with and without a core hole, corrected on a surface for the hole's periodic images. Each functional takes the same structure, which r²SCAN+rVV10 in our DFT code relaxed, mostly from a learned potential's proposal. Each element's binding energies are tied to one measured line, so the functionals' agreement on their size shows little, and it's their changes between members that test them. The runs have a frozen core, and on our test molecules r²SCAN's 2p shifts of Al, Si, P and S were on average 6 to 7% larger than all-electron PySCF's, by up to 0.6 eV, and some metals' were off by as large a share or more. A small shift whose initial- and final-state parts nearly cancel can be off by a larger one. A member with unlike atoms of an element gives the sort that its note names. Unless the quantity names an element, that atom can be of another element from one member to the next, as the one that binds comes first. Outside metals each face has its own zero, its vacuum level, so a change of binding energy between faces includes that of their potentials, and spectra wouldn't show it as it stands. Members can differ in their site and coverage, and their own records have the known errors."], "members": [{"member": "amorphous SiO₂ with 4.1 F per nm²", "note": "1s of O in C4H12HfO4, bonded to C and Hf, and to Si of the surface; counted from free Hf(OMe)4's O bonded to C and Hf; its sort is unchecked against measurements", "r²SCAN": 1.98, "HSE06": 2.01, "PBEsol": 1.86}, {"member": "amorphous SiO₂ with 2.1 OSiMe₃ and 2.1 OH per nm²", "note": "1s of O in C4H13HfO4, bonded to H, C and Hf; counted from free Hf(OMe)4's O bonded to C and Hf; its sort is unchecked against measurements", "r²SCAN": 1.58, "HSE06": 1.59, "PBEsol": 1.4}, {"member": "dried amorphous SiO₂, with strained, exposed Si and 1.4 free OH per nm²", "note": "1s of O in CH3O, bonded to C, and to Si of the surface; counted from free Hf(OMe)4's O bonded to C and Hf; its sort is unchecked against measurements", "r²SCAN": 1.1, "HSE06": 1.12, "PBEsol": 1.09}], "agreement": {"margin": 0.1, "all methods": {"on_each_member's_sign": {"agree": 3, "disagree": 0}, "on_each_pair's_order": {"agree": 3, "disagree": 0}}, "HSE06 against r²SCAN": {"on_each_member's_sign": {"agree": 3, "disagree": 0}, "on_each_pair's_order": {"agree": 3, "disagree": 0}, "mean_difference": 0.02, "mean_absolute_difference_as_percent_of_the_mean_size": 1.3, "mean_absolute_difference_in_changes_between_members_as_percent_of_their_mean_size": 2.3}, "PBEsol against r²SCAN": {"on_each_member's_sign": {"agree": 3, "disagree": 0}, "on_each_pair's_order": {"agree": 3, "disagree": 0}, "mean_difference": -0.103, "mean_absolute_difference_as_percent_of_the_mean_size": 6.7, "mean_absolute_difference_in_changes_between_members_as_percent_of_their_mean_size": 19.3}}}, {"quantity": "C 1s binding energy from the clean face's vacuum level, in eV", "methods_and_checks": ["Plane-wave PAW DFT in VASP 6.6.1, as the difference of total energies with and without a core hole, corrected on a surface for the hole's periodic images. Each functional takes the same structure, which r²SCAN+rVV10 in our DFT code relaxed, mostly from a learned potential's proposal. Each element's binding energies are tied to one measured line, so the functionals' agreement on their size shows little, and it's their changes between members that test them. The runs have a frozen core, and on our test molecules r²SCAN's 2p shifts of Al, Si, P and S were on average 6 to 7% larger than all-electron PySCF's, by up to 0.6 eV, and some metals' were off by as large a share or more. A small shift whose initial- and final-state parts nearly cancel can be off by a larger one. A member with unlike atoms of an element gives the sort that its note names. Unless the quantity names an element, that atom can be of another element from one member to the next, as the one that binds comes first. Outside metals each face has its own zero, its vacuum level, so a change of binding energy between faces includes that of their potentials, and spectra wouldn't show it as it stands. Members can differ in their site and coverage, and their own records have the known errors."], "members": [{"member": "amorphous SiO₂ with 4.1 F per nm²", "note": "1s of C in C4H12HfO4, bonded to 3 H and O; the mean of 3 at 291.91 and 1 at 292.22 in r²SCAN; its sort is unchecked against measurements", "r²SCAN": 291.99, "HSE06": 292.03, "PBEsol": 291.9}, {"member": "amorphous SiO₂ with 2.1 OSiMe₃ and 2.1 OH per nm²", "note": "1s of C in C4H13HfO4, bonded to 3 H and O; the mean of 3 at 290.63 and 1 at 291.55 in r²SCAN; its sort is unchecked against measurements", "r²SCAN": 290.86, "HSE06": 290.87, "PBEsol": 290.76}, {"member": "dried amorphous SiO₂, with strained, exposed Si and 1.4 free OH per nm²", "note": "1s of C in CH3O, bonded to 3 H and O; its sort is unchecked against measurements", "r²SCAN": 291.89, "HSE06": 291.93, "PBEsol": 291.82}], "agreement": {"margin": 0.1, "all methods": {"on_each_member's_sign": {"agree": 3, "disagree": 0}, "on_each_pair's_order": {"agree": 2, "disagree": 0, "too_close_to_tell": 1}}, "HSE06 against r²SCAN": {"on_each_member's_sign": {"agree": 3, "disagree": 0}, "on_each_pair's_order": {"agree": 2, "disagree": 0, "too_close_to_tell": 1}, "mean_difference": 0.03, "mean_absolute_difference_as_percent_of_the_mean_size": 0.0, "mean_absolute_difference_in_changes_between_members_as_percent_of_their_mean_size": 2.7}, "PBEsol against r²SCAN": {"on_each_member's_sign": {"agree": 3, "disagree": 0}, "on_each_pair's_order": {"agree": 2, "disagree": 0, "too_close_to_tell": 1}, "mean_difference": -0.0867, "mean_absolute_difference_as_percent_of_the_mean_size": 0.0, "mean_absolute_difference_in_changes_between_members_as_percent_of_their_mean_size": 2.7}}}, {"quantity": "shift from free Hf(OMe)4's C bonded to 3 H and O, in eV", "methods_and_checks": ["Plane-wave PAW DFT in VASP 6.6.1, as the difference of total energies with and without a core hole, corrected on a surface for the hole's periodic images. Each functional takes the same structure, which r²SCAN+rVV10 in our DFT code relaxed, mostly from a learned potential's proposal. Each element's binding energies are tied to one measured line, so the functionals' agreement on their size shows little, and it's their changes between members that test them. The runs have a frozen core, and on our test molecules r²SCAN's 2p shifts of Al, Si, P and S were on average 6 to 7% larger than all-electron PySCF's, by up to 0.6 eV, and some metals' were off by as large a share or more. A small shift whose initial- and final-state parts nearly cancel can be off by a larger one. A member with unlike atoms of an element gives the sort that its note names. Unless the quantity names an element, that atom can be of another element from one member to the next, as the one that binds comes first. Outside metals each face has its own zero, its vacuum level, so a change of binding energy between faces includes that of their potentials, and spectra wouldn't show it as it stands. Members can differ in their site and coverage, and their own records have the known errors."], "members": [{"member": "amorphous SiO₂ with 4.1 F per nm²", "note": "1s of C in C4H12HfO4, bonded to 3 H and O; the mean of 3 at -0.07 and 1 at 0.24 in r²SCAN; counted from free Hf(OMe)4's C bonded to 3 H and O; its sort is unchecked against measurements", "r²SCAN": 0.01, "HSE06": 0.03, "PBEsol": -0.04}, {"member": "amorphous SiO₂ with 2.1 OSiMe₃ and 2.1 OH per nm²", "note": "1s of C in C4H13HfO4, bonded to 3 H and O; the mean of 3 at -1.34 and 1 at -0.43 in r²SCAN; counted from free Hf(OMe)4's C bonded to 3 H and O; its sort is unchecked against measurements", "r²SCAN": -1.11, "HSE06": -1.13, "PBEsol": -1.17}, {"member": "dried amorphous SiO₂, with strained, exposed Si and 1.4 free OH per nm²", "note": "1s of C in CH3O, bonded to 3 H and O; counted from free Hf(OMe)4's C bonded to 3 H and O; its sort is unchecked against measurements", "r²SCAN": -0.09, "HSE06": -0.08, "PBEsol": -0.12}], "agreement": {"margin": 0.1, "all methods": {"on_each_member's_sign": {"agree": 1, "disagree": 0, "too_close_to_tell": 2}, "on_each_pair's_order": {"agree": 2, "disagree": 0, "too_close_to_tell": 1}}, "HSE06 against r²SCAN": {"on_each_member's_sign": {"agree": 1, "disagree": 0, "too_close_to_tell": 2}, "on_each_pair's_order": {"agree": 2, "disagree": 0, "too_close_to_tell": 1}, "mean_difference": 0.00333, "mean_absolute_difference_as_percent_of_the_mean_size": 4.1, "mean_absolute_difference_in_changes_between_members_as_percent_of_their_mean_size": 3.6}, "PBEsol against r²SCAN": {"on_each_member's_sign": {"agree": 1, "disagree": 0, "too_close_to_tell": 2}, "on_each_pair's_order": {"agree": 2, "disagree": 0, "too_close_to_tell": 1}, "mean_difference": -0.0467, "mean_absolute_difference_as_percent_of_the_mean_size": 11.6, "mean_absolute_difference_in_changes_between_members_as_percent_of_their_mean_size": 2.7}}}, {"quantity": "shift from the substrate's own line, of a surface atom that the species has changed, in eV", "methods_and_checks": ["Plane-wave PAW DFT in VASP 6.6.1, as the difference of total energies with and without a core hole, corrected on a surface for the hole's periodic images. Each functional takes the same structure, which r²SCAN+rVV10 in our DFT code relaxed, mostly from a learned potential's proposal. Each element's binding energies are tied to one measured line, so the functionals' agreement on their size shows little, and it's their changes between members that test them. The runs have a frozen core, and on our test molecules r²SCAN's 2p shifts of Al, Si, P and S were on average 6 to 7% larger than all-electron PySCF's, by up to 0.6 eV, and some metals' were off by as large a share or more. A small shift whose initial- and final-state parts nearly cancel can be off by a larger one. A member with unlike atoms of an element gives the sort that its note names. Unless the quantity names an element, that atom can be of another element from one member to the next, as the one that binds comes first. Outside metals each face has its own zero, its vacuum level, so a change of binding energy between faces includes that of their potentials, and spectra wouldn't show it as it stands. Members can differ in their site and coverage, and their own records have the known errors."], "members": [{"member": "amorphous SiO₂ with 4.1 F per nm²", "note": "2p3/2 of surface Si bonded to 3 O, and to O of the species; its sort is unchecked against measurements", "r²SCAN": -0.3, "HSE06": -0.29, "PBEsol": -0.3}, {"member": "amorphous SiO₂ with 2.1 OSiMe₃ and 2.1 OH per nm²", "note": "1s of surface O bonded to Si, and to Hf of the species; its sort is unchecked against measurements", "r²SCAN": -2.16, "HSE06": -2.15, "PBEsol": -2.08}, {"member": "dried amorphous SiO₂, with strained, exposed Si and 1.4 free OH per nm²", "note": "1s of surface O bonded to Si, and to Hf of the species; its sort is unchecked against measurements", "r²SCAN": -1.9, "HSE06": -1.9, "PBEsol": -1.84}], "agreement": {"margin": 0.1, "all methods": {"on_each_member's_sign": {"agree": 3, "disagree": 0}, "on_each_pair's_order": {"agree": 3, "disagree": 0}}, "HSE06 against r²SCAN": {"on_each_member's_sign": {"agree": 3, "disagree": 0}, "on_each_pair's_order": {"agree": 3, "disagree": 0}, "mean_difference": 0.00667, "mean_absolute_difference_as_percent_of_the_mean_size": 0.5, "mean_absolute_difference_in_changes_between_members_as_percent_of_their_mean_size": 0.5}, "PBEsol against r²SCAN": {"on_each_member's_sign": {"agree": 3, "disagree": 0}, "on_each_pair's_order": {"agree": 3, "disagree": 0}, "mean_difference": 0.0467, "mean_absolute_difference_as_percent_of_the_mean_size": 3.2, "mean_absolute_difference_in_changes_between_members_as_percent_of_their_mean_size": 4.3}}}]}